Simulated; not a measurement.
{"formula": "PdS6I2", "space_group": "P-1", "property": "refractive index and optical absorption", "method": {"name": "r²SCAN+rVV10 by independent particles, moved to HSE06's gap, without excitons, local fields, phonons or spin–orbit coupling", "program": "dft", "known_error": "In our tests on 54 crystals with direct gaps over 1.2 eV, it missed the refractive index measured below the gap by 3% on average, while Abbe numbers were about a quarter too high, and absorption near the edge was often only half the measured."}, "notes": ["Local fields would lower the index and the absorption most for light polarised perpendicular to its chains. If p, d or f levels of I form a band edge, spin–orbit coupling mixes them, which can brighten a weak or forbidden transition, though not one that parity forbids, and can shrink the spread between polarisations.", "The onsets share the error of HSE06's gap. In our tests on nine compounds of Pd, Pt or Ir without moments, none an oxide, fluoride or chloride, HSE06 missed the measured gap by 0.3 eV on average, either way.", "Coordinates of k are in the reciprocal axes of the conventional cell."], "caution": "Some of these results are doubtful; see the notes after them.", "values": {"refractive_index_at_long_wavelengths": 2.71, "electronic_permittivity": 7.32, "refractive_index_at_589_nm": 3.13, "refractive_index_at_589_nm_by_polarisation": {"at 14° from a": 2.68, "at 54° from b": 3.24, "at 23° from c": 3.41}, "birefringence_at_long_wavelengths": 0.461, "birefringence_at_589_nm": 0.724, "abbe_number": null, "onset_of_direct_absorption_at_1_per_μm_eV": 1.89, "onset_above_band_gap_eV": 0.34, "onset_of_direct_absorption_at_10_per_μm_eV": 2.74, "direct_absorption_at_589_nm_per_μm": 2.9, "efficiency_of_an_ideal_solar_cell_0.5_μm_thick_by_direct_absorption_percent": 20.1}, "structure": {"cell": {"a": 4.418, "b": 7.466, "c": 8.025, "alpha": 117.99, "beta": 89.27, "gamma": 96.34}, "sites": [["Pd", "1a", 0, 0, 0], ["S", "2i", 0.0729, 0.7602, 0.2699], ["S", "2i", 0.1178, 0.2623, 0.5057], ["S", "2i", 0.1392, 0.9916, 0.7189], ["I", "2i", 0.423, 0.3191, 0.1464]], "relaxed_in": "r²SCAN+rVV10", "starting_structure": "a calculated one from the Open Quantum Materials Database"}, "ground_state": {"method": "r²SCAN+rVV10", "program": "dft", "energy_above_hull_meV_per_atom": 49, "magnetic_order": "none"}, "notes_on_the_results": {"notes": ["Every transition is moved up by 0.77 eV, which makes the least direct gap 1.78 eV, as in HSE06. The band gap in HSE06 is 1.56 eV, and without phonons nothing is absorbed between the two.", "The transition across r²SCAN+rVV10's least direct gap, at the zone-boundary point k = (0.5, −0.5, 0), is forbidden or nearly so: its Kane energy 2|p|²/m is under 0.01 eV. The first transition at that point whose mean Kane energy is 1 eV or more lies 1.85 eV higher.", "Some polarisation reaches 1 per μm at 1.82 eV, and at 2.01 eV all of them do, a spread of 0.19 eV. The first polarisation lies at 27° from a and the last at 48° from a, 69° apart.", "Up to 9 eV, the mean ε₂, smoothed by 0.1 eV, has a peak of 10 at 4.2 eV.", "Light of 589 nm lies above the direct gap, so the index there is the real part of a complex one, which we haven't tested and which can change fast with the wavelength. The mean index rises by 0.2223 from 656 to 486 nm, for an Abbe number of 9.6, which doesn't count, since the crystal absorbs at or near those wavelengths.", "Sunlight (AM1.5G) offers 27.0 mA/cm² above the band gap of 1.56 eV, of which a film 500 nm thick on a mirror, with no reflection at its front, absorbs 17.5 by direct transitions. With only the radiative loss of a perfect absorber with that gap, a film's efficiency would be 20.1%.", "Spin–orbit coupling, which is left out, narrows the least direct gap by 0.05 eV, and may move the onsets by as much.", "The remaining notes are on the crystal's structure and ground state.", "In our tests on compounds of Rh, Ir, Pd, Pt or Au with oxygen or a halogen, so narrow a gap in r²SCAN+rVV10 was typically 45 to 65% narrower than HSE06's, which may itself be too wide."]}, "run_times": {"this_property": ["HSE06 single point with band energies (9 atoms, 72 k-points, bands at 6 k-points): 29 s on 16 vCPUs (Intel Xeon).", "r²SCAN+rVV10 single point with independent-particle optics (9 atoms, 160 k-points, 92 bands, k·p interpolation between the k-points): 32 s on 16 vCPUs (Intel Xeon).", "r²SCAN+rVV10 single point with independent-particle optics (9 atoms, 160 k-points, 1 k-point for the optics, 20 empty bands): 80 s on 16 vCPUs (Intel Xeon).", "Together these used 38 vCPU-minutes."]}}